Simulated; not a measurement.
{"film": "amorphous In–Zn oxide (In:Zn = 2:1)", "defect": "one added H", "method": "Plane-wave PAW DFT in VASP 6.6.1, with the potentials In_d, Ga_d_GW, Zn, O and H, at 450 eV, in a periodic amorphous cell of about 72 metal atoms, made self-consistent at the one k-point (¼, ¼, ¼). Each run begins with a rough one in PBEsol, which in a charged cell gives a BRMIX warning, as it starts from neutral atoms. Every run is a single point at a structure that r²SCAN relaxed in our DFT code, in a cell that a learned potential had quenched. A defect's structure is a minimum from a search about one site. It needn't be the lowest there, nor its charge the stable one. The cell has one defect for about 100 O, and a uniform background cancels any charge. Its O are matched to the perfect film's by the least movement, which also names any vacant site, and a distance from the defect is from the nearest of that site and its H. r²SCAN and LAK are meta-GGAs, and HSE06 is a screened hybrid. A shift is a core electron's binding energy, as XPS sees it, less its element's mean in the perfect cell. An initial-state shift has no hole, and is that of the depth of r²SCAN's 1s level, for the metals too. A shift with the hole comes from the cost in total energy of taking an electron from one atom's O 1s, In 3d, Ga 2p or Zn 2p shell and out of the cell, while the valence electrons relax, without spin, and the atoms and the other core electrons are held. That cost less the 1s level's depth is set against its mean over eight O, or two atoms of that metal, drawn at random from the perfect cell, and the difference is added to the initial-state shift. A defect's cell is aligned with the perfect one on the levels of the half of the atoms that lie furthest from the defect. The atoms described are any hydroxyl's O, the nearest metal to any H on metal and, where electrons are trapped, the nearby metal or pair of metals whose spheres gain most s electrons in r²SCAN. Beside an H, those must also match the metals that hold the electrons in our DFT code. If that leaves no O or no metal, the most changed one is added, which is that within 4 Å whose 1s level the defect moves most, up or down. In, Ga and Zn count as bonded to O within 2.65, 2.35 and 2.5 Å, and to H within 2.45, 2.2 and 2.25, and H to O within 1.3.", "film's_making": "The film is modelled by 8 cubic, periodic and stoichiometric cells of 168 atoms, with no surface and no hydrogen of their own. A learned potential cooled each from a melt, at 30 K/ps from 1,900 to 700 K, at no pressure. Most compositions were cooled more slowly, but those like this one then tend to crystallise. r²SCAN relaxed the cells to zero pressure, though a cube keeps a shear stress of about 1 GPa, and aged them: it put a vacancy (neutral, and +2) or a proton at each O, or a hydride beside each metal atom, relaxed, undid that and relaxed again, and kept any form that was over 0.04 eV lower with no O–O or metal–metal bond. A wider search can still find lower ones. A sputtered or ALD film isn't made so, and its structure may differ.", "known_errors": "An initial-state shift can have the wrong sign beside a defect: in our first 450 or so defects, r²SCAN's hole added 0.4 to 1.0 eV at a hydroxyl, and took 0.3 to 1.0 eV from a metal with trapped electrons, 0.2 ± 0.1 from a hydride's metal and 0.1 ± 0.2 from an O beside a vacancy. Beside a charged defect that was alone, with no free carriers, the shifts would be roughly 0.2 eV higher for each positive charge and lower for each negative one, which can be 100% of them, and that isn't added. The few drawn atoms leave the zero of the shifts with a hole unsure by about 0.04 eV, or 8% of a shift of 0.5 eV. In five defects' cells, a cutoff of 600 eV or four k-points moved r²SCAN's shifts by at most 0.01 eV, or 2% of their mean size. Between gases, such shifts were within about 5% of those of PySCF with all electrons, though each metal had only two or three gases. No larger cell was tried, and no second code has repeated a film.", "lab_check": "Against hydroxyls' measured O 1s shifts in eight crystalline hydroxides and oxyhydroxides, r²SCAN's were 14% (0.16 eV) off on average, mostly too small, which passes our bar of 25%. LAK's and HSE06's were 12% off. In amorphous InGaZnO₄, ZnGa₂O₄ and ZnAl₂O₄, seven separations of O 1s from a metal's line, less the same in that metal's own oxide, were 92% (0.23 eV) off in r²SCAN, which misses that bar, though the sources themselves scatter by 0.1 to 0.3 eV. The shifts of metal–metal bonds in GaSe and InSe had the right sign and were 33% too small, but are too few for a test. No shift at a vacancy or a hydride was checked.", "series": "XPS shifts: added H atoms in amorphous In–Zn oxide (In:Zn = 2:1)", "cell": {"name": "cell 5, site 156", "atoms_with_no_defect": "In48 Zn24 O96", "side_Å": 12.98, "film's_density_g/cm³": 6.48}, "charge": "−1", "hydrogen_is": "H on metal", "atoms_within_4_Å_of_the_defect_or_described_below,_by_their_numbers_in_this_cell,_xyz_in_Å": "H 168: 0.00 0.00 0.00; In 4: -0.98 -1.20 -0.91; In 31: -0.14 1.26 1.44; O 156: 1.17 -0.26 2.26; O 117: -1.54 2.13 -0.05; O 103: 0.91 -2.43 -0.63; O 107: -0.84 0.02 -2.73; Zn 50: 1.68 1.89 -1.33; O 110: 1.05 2.76 0.35; O 85: 2.19 0.16 -2.01; In 41: 1.84 -2.01 1.19; O 133: -2.06 0.50 2.21; O 166: -1.73 -2.42 1.04; In 6: -1.57 1.90 -2.10; O 127: -3.15 -0.71 -0.59; In 8: -3.38 1.04 0.66; Zn 66: 0.95 -0.43 -3.47; Zn 49: -2.32 -1.38 2.61; O 75: 0.25 3.02 -2.29; O 135: -1.83 -2.78 -2.02", "about_this_form": ["This form came from a search for H on metal, which usually isn't the lowest at this charge: in r²SCAN a hydroxyl beside a metal–metal bond is often lower."], "atoms": [{"line": "O 1s of atom 117", "is": "the most changed O within 4 Å", "neighbours_(and_how_many_O_each_metal_has)": "In at 2.07 Å (5 O), In at 2.21 Å (5 O), In at 2.26 Å (6 O), In at 2.28 Å (6 O)", "from_the_defect_Å": 2.63, "in_the_perfect_film": "In at 2.11 Å (5 O), In at 2.12 Å (6 O), In at 2.14 Å (6 O), In at 2.40 Å (6 O)", "moved_from_there_Å": 1.31, "initial-state_shift_in_r²SCAN_eV": -0.19, "of_which_the_change_from_the_perfect_film_eV": -0.6, "shift_with_the_hole_eV": {"r²SCAN": -0.17, "LAK": -0.17, "HSE06": -0.16}}, {"line": "In 3d of atom 4", "is": "the nearest metal to an H on metal", "neighbours": "O at 2.10, 2.20, 2.25, 2.27 and 2.42 Å; H at 1.80 Å; nearest metal In at 3.02 Å", "from_the_defect_Å": 1.8, "in_the_perfect_film": "O at 2.10, 2.12, 2.17, 2.24, 2.35 and 2.50 Å; nearest metal In at 3.00 Å", "moved_from_there_Å": 0.18, "initial-state_shift_in_r²SCAN_eV": 0.34, "of_which_the_change_from_the_perfect_film_eV": -0.02, "shift_with_the_hole_eV": {"r²SCAN": 0.2, "LAK": 0.21, "HSE06": 0.16}}], "other_atoms_within_4_Å": {"columns": "the atom (and its neighbours), its distance from the defect in Å, its initial-state shift in r²SCAN, and the change in that from the perfect film, in eV", "rows": ["In 31 (5 O and 1 H, was 5 O) 1.92 -0.02 -0.01", "O 156 (In4) 2.56 0.01 -0.01", "O 103 (In3) 2.67 0.24 0.06", "O 107 (In2Zn, was In3Zn) 2.86 0.06 -0.04", "Zn 50 (4 O) 2.86 0.20 0.03", "O 110 (In2Zn2) 2.97 0.24 -0.40", "O 85 (InZn2) 2.97 -0.27 0.03", "In 41 (5 O, was 6 O) 2.98 0.25 0.13", "O 133 (In3Zn) 3.06 -0.33 0.04", "O 166 (In2Zn2) 3.15 0.36 0.13", "In 6 (5 O, was 6 O) 3.23 0.13 0.23", "O 127 (In3Zn) 3.28 -0.20 0.07", "In 8 (6 O) 3.60 -0.38 -0.17", "Zn 66 (4 O) 3.63 0.32 0.02", "Zn 49 (4 O) 3.76 -0.16 0.03", "O 75 (In2Zn2) 3.80 -0.07 0.07", "O 135 (In3Zn) 3.89 0.09 0.09"]}, "initial-state_shifts_in_r²SCAN_of_the_cell's_96_O": {"mean_change_from_the_perfect_film_of_the_11_within_4_Å_eV": -0.05, "greatest_eV": {"here": 0.76, "at_the_same_sites_in_the_perfect_film": 0.73}, "number_over_+0.8_eV": {"here": 0, "at_the_same_sites_in_the_perfect_film": 0}}, "rough_addition_to_the_shifts_beside_the_defect_if_it_were_alone,_with_no_background_or_free_carriers,_as_a_point_charge_in_the_film's_calculated_static_permittivity_eV": -0.18, "mean_seconds_for_one_hole_on_16_vCPUs,_with_the_last_two_starting_from_r²SCAN's_orbitals": {"the start in PBEsol": 230, "r²SCAN": 516, "LAK": 548, "HSE06": 2214}, "run_times": ["r²SCAN ground state, with core levels and field gradients, in VASP, 2 runs (168 to 169 atoms): 592 to 785 s each on 16 vCPUs (AMD EPYC, Intel Xeon).", "single points with a core hole in r²SCAN, then LAK, then HSE06, in VASP, 2 runs (169 atoms): 3,342 to 3,676 s each on 16 vCPUs (Intel Xeon).", "LAK ground state, with core levels and field gradients, in VASP (169 atoms): 646 s on 16 vCPUs (Intel Xeon).", "HSE06 ground state, with core levels and field gradients, in VASP (169 atoms): 3,852 s on 16 vCPUs (AMD EPYC)."]}